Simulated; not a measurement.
{"series": "Ions by the loss of nBu from Si(nBu)X3, in the gas", "what_changes": "the ligand X", "about": "These values are gathered from the members' own records, and the series may have further members that aren't given here. A pair of members is compared in the methods that have both. The methods disagree on it if two put it in opposite orders, each by more than any stated margin, and it's otherwise too close to tell if one is within that margin. Signs are counted likewise. A percentage is null where the mean size is within the margin. Agreement between methods doesn't show that they're right.", "quantities": [{"quantity": "the threshold at 0 K of dissociative attachment, with the electron on what is lost, in eV", "methods_and_checks": ["A threshold is the least energy that an electron has to bring for the parts at rest, with no barrier or resonance calculated, and a negative one means that the step gives out energy. Single points in PySCF, in a triple-zeta basis with diffuse functions (quadruple zeta for CCSD(T)), on ωB97X-D3(BJ) structures, with a shared spin–orbit shift and, unless the value is vertical, zero-point energy. A member may never have been made. Each ion has the lowest form that any start reached. Other isomers weren't searched for, and may lie lower. Thresholds of attachment aren't checked against measurements."], "members": [{"member": "e⁻ + SiH3(nBu) → SiH3 + nBu⁻ (X = H)", "ωB97M-V": 3.69, "PBE0-D3(BJ)": 3.62, "r²SCAN-D4": 3.46, "B2GP-PLYP-D3(BJ)": 3.66, "CCSD(T)": 3.6}, {"member": "e⁻ + SiMe3(nBu) → SiMe3 + nBu⁻ (X = Me)", "ωB97M-V": 3.92, "PBE0-D3(BJ)": 3.79, "r²SCAN-D4": 3.64, "B2GP-PLYP-D3(BJ)": 3.85, "CCSD(T)": 3.83}, {"member": "e⁻ + Si(nBu)F3 → SiF3 + nBu⁻ (X = F)", "ωB97M-V": 4.32, "PBE0-D3(BJ)": 4.22, "r²SCAN-D4": 4.07, "B2GP-PLYP-D3(BJ)": 4.26, "CCSD(T)": 4.23}, {"member": "e⁻ + Si(nBu)Cl3 → SiCl3 + nBu⁻ (X = Cl)", "ωB97M-V": 4.01, "PBE0-D3(BJ)": 3.91, "r²SCAN-D4": 3.73, "B2GP-PLYP-D3(BJ)": 3.97, "CCSD(T)": 3.95}], "agreement": {"margin": 0.05, "all methods": {"on_each_member's_sign": {"agree": 4, "disagree": 0}, "on_each_pair's_order": {"agree": 6, "disagree": 0}}, "PBE0-D3(BJ) against ωB97M-V": {"on_each_member's_sign": {"agree": 4, "disagree": 0}, "on_each_pair's_order": {"agree": 6, "disagree": 0}, "mean_difference": -0.1, "mean_absolute_difference_as_percent_of_the_mean_size": 2.5, "mean_absolute_difference_in_changes_between_members_as_percent_of_their_mean_size": 9.1}, "r²SCAN-D4 against ωB97M-V": {"on_each_member's_sign": {"agree": 4, "disagree": 0}, "on_each_pair's_order": {"agree": 6, "disagree": 0}, "mean_difference": -0.26, "mean_absolute_difference_as_percent_of_the_mean_size": 6.5, "mean_absolute_difference_in_changes_between_members_as_percent_of_their_mean_size": 9.1}, "B2GP-PLYP-D3(BJ) against ωB97M-V": {"on_each_member's_sign": {"agree": 4, "disagree": 0}, "on_each_pair's_order": {"agree": 6, "disagree": 0}, "mean_difference": -0.05, "mean_absolute_difference_as_percent_of_the_mean_size": 1.3, "mean_absolute_difference_in_changes_between_members_as_percent_of_their_mean_size": 7.1}, "CCSD(T) against ωB97M-V": {"on_each_member's_sign": {"agree": 4, "disagree": 0}, "on_each_pair's_order": {"agree": 6, "disagree": 0}, "mean_difference": -0.0825, "mean_absolute_difference_as_percent_of_the_mean_size": 2.1, "mean_absolute_difference_in_changes_between_members_as_percent_of_their_mean_size": 4.5}}}, {"quantity": "the threshold at 0 K of dissociative ionisation, in eV", "methods_and_checks": ["A threshold is the least energy that an electron has to bring for the parts at rest, with no barrier or resonance calculated, and a negative one means that the step gives out energy. Single points in PySCF, in a triple-zeta basis with diffuse functions (quadruple zeta for CCSD(T)), on ωB97X-D3(BJ) structures, with a shared spin–orbit shift and, unless the value is vertical, zero-point energy. A member may never have been made. Each ion has the lowest form that any start reached. Other isomers weren't searched for, and may lie lower. The check that follows covers only the members that are marked as within it. On 16 measured thresholds of dissociative ionisation (of halomethanes, three hydrides and three carbonyls), ωB97M-V is off by a mean of 0.25 eV (2.1%), which passes the limit of 3% that was set beforehand, as do its trends."], "members": [{"member": "e⁻ + SiH3(nBu) → SiH3⁺ + nBu + 2 e⁻ (X = H)", "ωB97M-V": 11.63, "PBE0-D3(BJ)": 11.68, "r²SCAN-D4": 11.61, "B2GP-PLYP-D3(BJ)": 11.57, "CCSD(T)": 11.71}, {"member": "e⁻ + SiMe3(nBu) → SiMe3⁺ + nBu + 2 e⁻ (X = Me)", "ωB97M-V": 9.94, "PBE0-D3(BJ)": 9.86, "r²SCAN-D4": 9.75, "B2GP-PLYP-D3(BJ)": 9.91, "CCSD(T)": 10.09}, {"member": "e⁻ + Si(nBu)F3 → SiF3⁺ + nBu + 2 e⁻ (X = F)", "ωB97M-V": 13.29, "PBE0-D3(BJ)": 13.29, "r²SCAN-D4": 13.12, "B2GP-PLYP-D3(BJ)": 13.25, "CCSD(T)": 13.32}, {"member": "e⁻ + Si(nBu)Cl3 → SiCl3⁺ + nBu + 2 e⁻ (X = Cl)", "ωB97M-V": 11.73, "PBE0-D3(BJ)": 11.7, "r²SCAN-D4": 11.52, "B2GP-PLYP-D3(BJ)": 11.7, "CCSD(T)": 11.79}], "agreement": {"margin": 0.05, "all methods": {"on_each_member's_sign": {"agree": 4, "disagree": 0}, "on_each_pair's_order": {"agree": 5, "disagree": 1}}, "PBE0-D3(BJ) against ωB97M-V": {"on_each_member's_sign": {"agree": 4, "disagree": 0}, "on_each_pair's_order": {"agree": 5, "disagree": 0, "too_close_to_tell": 1}, "mean_difference": -0.015, "mean_absolute_difference_as_percent_of_the_mean_size": 0.3, "mean_absolute_difference_in_changes_between_members_as_percent_of_their_mean_size": 4.1}, "r²SCAN-D4 against ωB97M-V": {"on_each_member's_sign": {"agree": 4, "disagree": 0}, "on_each_pair's_order": {"agree": 5, "disagree": 1}, "mean_difference": -0.148, "mean_absolute_difference_as_percent_of_the_mean_size": 1.3, "mean_absolute_difference_in_changes_between_members_as_percent_of_their_mean_size": 5.8}, "B2GP-PLYP-D3(BJ) against ωB97M-V": {"on_each_member's_sign": {"agree": 4, "disagree": 0}, "on_each_pair's_order": {"agree": 6, "disagree": 0}, "mean_difference": -0.04, "mean_absolute_difference_as_percent_of_the_mean_size": 0.3, "mean_absolute_difference_in_changes_between_members_as_percent_of_their_mean_size": 1.0}, "CCSD(T) against ωB97M-V": {"on_each_member's_sign": {"agree": 4, "disagree": 0}, "on_each_pair's_order": {"agree": 6, "disagree": 0}, "mean_difference": 0.08, "mean_absolute_difference_as_percent_of_the_mean_size": 0.7, "mean_absolute_difference_in_changes_between_members_as_percent_of_their_mean_size": 3.7}}}, {"quantity": "the threshold at 0 K of dissociative attachment, with the electron on what remains, in eV", "methods_and_checks": ["A threshold is the least energy that an electron has to bring for the parts at rest, with no barrier or resonance calculated, and a negative one means that the step gives out energy. Single points in PySCF, in a triple-zeta basis with diffuse functions (quadruple zeta for CCSD(T)), on ωB97X-D3(BJ) structures, with a shared spin–orbit shift and, unless the value is vertical, zero-point energy. A member may never have been made. Each ion has the lowest form that any start reached. Other isomers weren't searched for, and may lie lower. Thresholds of attachment aren't checked against measurements."], "members": [{"member": "e⁻ + SiH3(nBu) → SiH3⁻ + nBu (X = H)", "ωB97M-V": 2.21, "PBE0-D3(BJ)": 2.14, "r²SCAN-D4": 2.0, "B2GP-PLYP-D3(BJ)": 2.31, "CCSD(T)": 2.24}, {"member": "e⁻ + SiMe3(nBu) → SiMe3⁻ + nBu (X = Me)", "ωB97M-V": 2.97, "PBE0-D3(BJ)": 2.91, "r²SCAN-D4": 2.77, "B2GP-PLYP-D3(BJ)": 2.97, "CCSD(T)": 2.92}, {"member": "e⁻ + Si(nBu)F3 → SiF3⁻ + nBu (X = F)", "ωB97M-V": 1.74, "PBE0-D3(BJ)": 1.77, "r²SCAN-D4": 1.72, "B2GP-PLYP-D3(BJ)": 1.84, "CCSD(T)": 1.86}, {"member": "e⁻ + Si(nBu)Cl3 → SiCl3⁻ + nBu (X = Cl)", "ωB97M-V": 0.95, "PBE0-D3(BJ)": 0.95, "r²SCAN-D4": 0.85, "B2GP-PLYP-D3(BJ)": 1.02, "CCSD(T)": 1.04}], "agreement": {"margin": 0.05, "all methods": {"on_each_member's_sign": {"agree": 4, "disagree": 0}, "on_each_pair's_order": {"agree": 6, "disagree": 0}}, "PBE0-D3(BJ) against ωB97M-V": {"on_each_member's_sign": {"agree": 4, "disagree": 0}, "on_each_pair's_order": {"agree": 6, "disagree": 0}, "mean_difference": -0.025, "mean_absolute_difference_as_percent_of_the_mean_size": 2.0, "mean_absolute_difference_in_changes_between_members_as_percent_of_their_mean_size": 5.5}, "r²SCAN-D4 against ωB97M-V": {"on_each_member's_sign": {"agree": 4, "disagree": 0}, "on_each_pair's_order": {"agree": 6, "disagree": 0}, "mean_difference": -0.133, "mean_absolute_difference_as_percent_of_the_mean_size": 6.7, "mean_absolute_difference_in_changes_between_members_as_percent_of_their_mean_size": 10.3}, "B2GP-PLYP-D3(BJ) against ωB97M-V": {"on_each_member's_sign": {"agree": 4, "disagree": 0}, "on_each_pair's_order": {"agree": 6, "disagree": 0}, "mean_difference": 0.0675, "mean_absolute_difference_as_percent_of_the_mean_size": 3.4, "mean_absolute_difference_in_changes_between_members_as_percent_of_their_mean_size": 5.1}, "CCSD(T) against ωB97M-V": {"on_each_member's_sign": {"agree": 4, "disagree": 0}, "on_each_pair's_order": {"agree": 6, "disagree": 0}, "mean_difference": 0.0475, "mean_absolute_difference_as_percent_of_the_mean_size": 3.7, "mean_absolute_difference_in_changes_between_members_as_percent_of_their_mean_size": 8.7}}}]}